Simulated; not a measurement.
{"formula": "Mn3N4", "space_group": "Pnma", "property": "Bader charges", "method": {"name": "r²SCAN, with Bader's analysis of the density", "program": "our DFT code", "known_error": "In our tests on over 100 crystals, our DFT code's and VASP's mean charges of an element differed by 0.01 e in the median, and by about 0.3 e at most, in perchlorates, where our DFT code's match a calculation with all the electrons."}, "notes": ["Sites are numbered by element in the order of the structure's list, and are given only where an element's atoms differ by 0.05 e or more.", "A Bader charge is not an oxidation state: in a salt it's usually smaller, and in an alloy it also counts how the atoms share the space.", "Our own script averages the atoms' charges, and gives any maximum of the density on a bond between two like atoms of a non-metal or metalloid to those atoms.", "Electrons between the atoms, as in an electride, count as an atom's unless the density has a maximum there.", "The remaining notes are on the crystal's structure and ground state.", "r²SCAN can give a metal moments that are too large, or that the real one lacks, and can choose the wrong order."], "values": {"mean_charges_e": {"Mn": 1.63, "N": -1.22}, "charges_of_unlike_sites_e": {"Mn1": 1.64, "Mn2": 1.54, "Mn3": 1.69, "N1": -1.29, "N2": -1.21, "N3": -1.19}, "mean_basin_volumes_Å3": {"Mn": 7.6, "N": 11.0}}, "structure": {"cell": {"a": 9.836, "b": 5.701, "c": 4.769}, "sites": [["Mn", "4a", 0, 0, 0], ["Mn", "4c", 0.0929, 0.25, 0.4203], ["Mn", "4c", 0.2629, 0.25, 0.9928], ["N", "4c", 0.0884, 0.25, 0.7992], ["N", "4c", 0.4292, 0.25, 0.243], ["N", "8d", 0.1675, 0.0066, 0.2381]], "relaxed_in": "r²SCAN", "starting_structure": "a calculated one from the Materials Project"}, "ground_state": {"method": "r²SCAN", "program": "our DFT code", "energy_above_hull_meV_per_atom": 185, "magnetic_order": "antiferromagnetic"}, "run_times": {"this_property": ["Our DFT code, r²SCAN single point with Bader charges (28 atoms, 336 k-points, spin-polarised): 1.9 min on 16 vCPUs (AMD EPYC)."]}}